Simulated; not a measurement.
{"material": "amorphous SiO₂/largely crystalline HfO₂ with an oxide layer of 75% Mo and 25% Ba", "family": "dipole layers between amorphous silica and largely crystalline hafnia", "design": {"dopant": "Mo", "codopant": "Ba", "share": 25}, "added_cations_1e14_per_cm2": {"Ba": 1.81, "Mo": 5.44}, "method": "Learned potentials made this structure. NEP89 quenched the two films, and PET-MAD relaxed them, and then, with every mass set to 25 u, melted the middle of the stack at 5000 K, held it at 3200 K for 4.5 ps, cooled it to 1400 K in 9 ps and then to 100 K, and relaxed it. r²SCAN at 500 eV (PAW, Γ point, dipole correction) then relaxed it for up to 12 steps, towards 0.12 eV/Å. Atoms tagged 0 stayed where the potentials put them, and those tagged 2 moved as one body. The undoped stacks' and crystalline oxides' values were calculated beforehand in the DFT code, with the same PAW files. A threshold shift is the vacuum step of a blank, which is the same stack with a layer of HfO₂, less this stack's.", "check_against_measurements": "This method missed its check: for six elements, differences between mean shifts were 0.32 V off, where 0.25 was allowed and predicting no change gives 0.44. That supports a large change's direction, and not its size. The other quantities are unchecked. No measured shift was compared for Ba. No measured shift was compared for Mo.", "limits": "There is no silicon channel, gate metal or fixed charge, and the layer was put at the interface by hand. The potentials have no explicit long-range electrostatics. PET-MAD's energies favour large dipoles more than r²SCAN's do, so it probably exaggerates differences between layers. The slab's free faces can set its gap. The melt's height is fixed by an assumed volume for each oxide, which the added thickness mostly repeats.", "note": "This is one small glass. Its step scatters from glass to glass by 0.6 to 1.2 V, depending on the layer, so only the mean of many is a prediction. A state's shares are as the DFT code divides it among the atoms, and another division would give other shares.", "zero_of_the_shifts": "The blank only adds HfO₂ to HfO₂, which should shift nothing, yet its vacuum step lies 0.26 ± 0.05 V from that of the stack with no layer, for an unknown cause. So the zero of these shifts is unsure by about that much, and those from the blank were mostly more negative than the measured ones.", "threshold_shift_of_all_cells_V": {"mean": -0.727, "standard_error": 0.089, "cells": 125, "mean_from_the_stack_with_no_layer": -0.458}, "r2SCAN": {"vacuum_step_hafnia_less_silica_eV": -0.186, "slab_gap_eV": 2.011, "highest_filled_state_shares": {"O": 0.94, "Si": 0.0, "Hf": 0.05, "Ba": 0.0, "Mo": 0.01}, "lowest_empty_state_shares": {"O": 0.4, "Si": 0.03, "Hf": 0.0, "Ba": 0.0, "Mo": 0.57}, "threshold_shift_V": -1.183, "largest_force_left_eV_per_angstrom": 0.077, "dopants": {"Ba": {"effective_coordination_number": 4.67, "oxygen_bond_angstrom": 2.682, "share_of_its_oxygens_on_Si": 0.3, "share_of_its_oxygens_on_Hf": 0.3}, "Mo": {"effective_coordination_number": 3.97, "oxygen_bond_angstrom": 1.788, "share_of_its_oxygens_on_Si": 0.16, "share_of_its_oxygens_on_Hf": 0.48}}, "Si_O_Si_bridges": 44, "oxygens_on_one_Si": 7, "O_O_bonds": 0}, "structure_from_the_learned_potentials": {"cell_angstrom": [10.5, 10.5, 31.0], "elements": "O O Si O O O O Si Si O O Si O O O Si O O Si Si Si O O Si O O O Si O O Si Si O O O O O Si Si O O O Si Si O O Si O O Si O O O O O O O O O Si O Si Si O O O O Si Si O O Si Hf O O O Hf Hf O O O Hf O Hf O Hf Hf O O Hf Hf O O O O Hf O O O O Hf Hf O Hf Hf O O O O O O O O O Hf Hf Hf Hf O O O O O Hf O O Hf O O O O Hf O O O Hf Hf O O O Hf O O O O O Ba O Mo O O O O Mo O O Mo O O Mo Mo O O O O O O O O Ba O Mo", "tags": "1000101110101100011011011111001100111011010100010001010111100101000010001122121211112122222221222112121221121122111212221221111111121222112212211111111111111111111111111111", "positions_angstrom": [[9.554, 2.288, 11.093], [0.514, 7.755, 8.26], [7.578, 5.099, 6.299], [5.448, 2.96, 7.653], [3.768, 7.635, 11.107], [6.96, 9.418, 6.082], [9.643, 7.57, 12.3], [9.732, 3.212, 12.416], [2.058, 10.043, 10.372], [1.35, 4.02, 5.714], [5.768, 8.914, 17.041], [0.034, 3.964, 6.699], [1.062, 0.798, 10.445], [4.913, 0.081, 13.296], [3.249, 5.728, 5.945], [6.077, 6.374, 8.553], [7.47, 6.648, 5.725], [10.006, 6.186, 10.115], [9.935, 0.862, 10.422], [3.808, 7.034, 6.709], [4.835, 3.951, 11.538], [6.299, 3.294, 11.829], [5.039, 7.69, 5.88], [6.978, 2.499, 13.085], [1.413, 6.304, 12.068], [5.575, 0.863, 10.767], [3.603, 2.795, 12.056], [5.22, 8.149, 10.55], [6.71, 7.757, 7.986], [0.316, 5.029, 7.89], [5.158, 0.402, 9.294], [3.391, 10.02, 13.183], [4.504, 6.445, 8.083], [2.979, 3.756, 7.786], [8.509, 2.962, 13.394], [3.122, 10.297, 11.548], [9.751, 4.796, 12.21], [4.164, 3.02, 8.61], [10.293, 6.204, 11.718], [7.84, 1.044, 15.369], [4.05, 3.232, 5.462], [2.053, 6.321, 9.595], [5.555, 2.891, 6.047], [10.264, 9.074, 12.267], [9.461, 0.794, 8.893], [3.743, 1.508, 9.018], [9.966, 0.881, 7.363], [4.848, 9.286, 9.415], [0.534, 10.145, 7.051], [2.902, 4.169, 6.195], [2.411, 9.718, 8.79], [6.02, 6.773, 10.136], [6.595, 4.036, 5.535], [4.499, 5.239, 12.345], [0.008, 2.388, 7.087], [2.914, 3.637, 14.6], [6.103, 8.942, 11.679], [3.172, 8.583, 13.718], [1.295, 8.633, 10.99], [0.559, 6.25, 8.901], [9.084, 4.483, 6.133], [5.989, 0.035, 12.101], [1.488, 8.949, 7.704], [4.563, 3.894, 9.927], [8.576, 0.774, 6.553], [6.12, 1.372, 5.872], [6.996, 5.216, 7.834], [7.029, 0.372, 6.808], [2.259, 7.154, 10.977], [2.605, 8.134, 6.819], [6.599, 0.377, 8.432], [6.583, 7.89, 6.361], [0.124, 6.297, 19.024], [8.208, 8.957, 21.933], [6.435, 5.476, 25.53], [1.516, 0.228, 23.724], [3.771, 3.436, 21.386], [2.627, 8.974, 24.006], [2.678, 1.775, 21.998], [9.293, 3.726, 23.525], [5.524, 0.344, 18.939], [3.83, 1.352, 17.996], [0.93, 8.142, 18.099], [1.377, 1.114, 20.471], [3.993, 1.978, 25.494], [1.201, 3.344, 18.248], [0.041, 0.224, 25.111], [4.046, 0.228, 23.53], [9.242, 1.977, 25.485], [2.63, 1.977, 24.015], [7.877, 5.475, 24.002], [9.24, 5.48, 25.481], [6.437, 8.97, 25.53], [5.131, 1.672, 21.286], [1.184, 1.976, 25.538], [5.292, 0.222, 25.115], [4.044, 3.724, 23.531], [2.533, 2.514, 17.088], [10.27, 2.02, 21.327], [6.763, 3.723, 23.723], [7.15, 7.333, 21.073], [5.29, 7.222, 25.108], [0.081, 4.516, 20.004], [5.291, 3.723, 25.116], [7.879, 1.974, 24.008], [7.799, 0.411, 19.84], [0.206, 9.871, 21.024], [1.514, 3.725, 23.725], [8.924, 5.93, 17.874], [5.366, 8.649, 21.428], [9.291, 7.224, 23.519], [6.763, 0.224, 23.721], [2.5, 2.892, 19.823], [2.773, 8.968, 21.929], [6.599, 2.152, 19.854], [0.038, 3.725, 25.114], [0.013, 7.984, 21.685], [2.627, 5.477, 24.008], [1.183, 5.478, 25.532], [9.295, 0.229, 23.523], [5.558, 3.983, 20.67], [4.041, 7.223, 23.524], [6.436, 1.972, 25.534], [4.314, 10.371, 21.365], [7.148, 8.142, 19.27], [3.104, 0.244, 19.755], [8.929, 0.411, 21.391], [5.419, 6.39, 20.341], [5.019, 3.04, 18.536], [7.273, 1.982, 17.792], [5.746, 5.616, 17.578], [0.038, 7.225, 25.106], [7.826, 2.096, 21.878], [1.51, 7.226, 23.714], [3.994, 8.973, 25.481], [7.877, 8.974, 24.0], [9.094, 3.812, 21.223], [0.572, 1.435, 18.721], [6.761, 7.224, 23.713], [1.185, 8.972, 25.53], [3.618, 7.218, 21.166], [9.242, 8.976, 25.476], [3.992, 5.478, 25.486], [3.076, 7.315, 16.553], [7.209, 0.916, 12.665], [3.568, 8.051, 19.243], [4.484, 6.56, 14.489], [9.747, 5.448, 15.148], [2.66, 8.447, 17.765], [3.368, 5.271, 19.04], [6.066, 2.832, 14.36], [7.983, 3.578, 19.69], [9.292, 7.187, 20.406], [9.23, 4.689, 16.569], [2.841, 10.125, 17.128], [8.317, 9.807, 17.368], [5.06, 4.961, 18.997], [9.455, 10.006, 11.189], [3.088, 5.362, 21.88], [6.744, 2.126, 16.114], [6.826, 9.563, 18.223], [2.598, 0.826, 13.982], [7.601, 3.976, 16.159], [5.126, 1.338, 16.383], [0.844, 5.205, 17.53], [7.936, 5.526, 21.88], [10.099, 3.084, 16.827], [0.243, 9.783, 13.549], [1.387, 7.061, 20.642], [10.377, 0.392, 16.227], [0.692, 2.802, 13.079], [2.479, 2.546, 13.417]]}, "structure_after_r2SCAN": {"cell_angstrom": [10.5, 10.5, 31.0], "elements": "O O Si O O O O Si Si O O Si O O O Si O O Si Si Si O O Si O O O Si O O Si Si O O O O O Si Si O O O Si Si O O Si O O Si O O O O O O O O O Si O Si Si O O O O Si Si O O Si Hf O O O Hf Hf O O O Hf O Hf O Hf Hf O O Hf Hf O O O O Hf O O O O Hf Hf O Hf Hf O O O O O O O O O Hf Hf Hf Hf O O O O O Hf O O Hf O O O O Hf O O O Hf Hf O O O Hf O O O O O Ba O Mo O O O O Mo O O Mo O O Mo Mo O O O O O O O O Ba O Mo", "tags": "1000101110101100011011011111001100111011010100010001010111100101000010001122121211112122222221222112121221121122111212221221111111121222112212211111111111111111111111111111", "positions_angstrom": [[9.514, 2.232, 11.13], [0.514, 7.755, 8.26], [7.578, 5.099, 6.299], [5.448, 2.96, 7.653], [3.736, 7.61, 11.073], [6.96, 9.418, 6.082], [9.572, 7.49, 12.252], [9.647, 3.146, 12.479], [2.03, 10.004, 10.377], [1.35, 4.02, 5.714], [5.7, 7.993, 16.797], [0.034, 3.964, 6.699], [1.031, 0.751, 10.457], [4.904, -0.082, 13.265], [3.249, 5.728, 5.945], [6.077, 6.374, 8.553], [7.47, 6.648, 5.725], [9.989, 6.134, 10.091], [9.905, 0.828, 10.437], [3.808, 7.034, 6.709], [4.734, 3.892, 11.608], [6.158, 3.195, 11.984], [5.039, 7.69, 5.88], [6.893, 2.308, 13.144], [1.351, 6.244, 12.052], [5.523, 0.797, 10.772], [3.478, 2.783, 12.109], [5.189, 8.104, 10.52], [6.71, 7.757, 7.986], [0.316, 5.029, 7.89], [5.138, 0.376, 9.288], [3.357, 9.937, 13.169], [4.504, 6.445, 8.083], [2.979, 3.756, 7.786], [8.399, 2.856, 13.414], [3.103, 10.238, 11.531], [9.664, 4.727, 12.196], [4.164, 3.02, 8.61], [10.234, 6.12, 11.701], [7.653, 0.2, 15.19], [4.05, 3.232, 5.462], [2.04, 6.301, 9.599], [5.555, 2.891, 6.047], [10.224, 8.98, 12.184], [9.461, 0.794, 8.893], [3.743, 1.508, 9.018], [9.966, 0.881, 7.363], [4.839, 9.251, 9.379], [0.534, 10.145, 7.051], [2.902, 4.169, 6.195], [2.411, 9.718, 8.79], [6.0, 6.729, 10.127], [6.595, 4.036, 5.535], [4.418, 5.222, 12.359], [0.008, 2.388, 7.087], [2.857, 3.478, 14.732], [6.114, 8.858, 11.624], [3.071, 8.498, 13.675], [1.253, 8.584, 10.98], [0.559, 6.25, 8.901], [9.084, 4.483, 6.133], [5.976, -0.068, 12.071], [1.488, 8.949, 7.704], [4.546, 3.842, 9.967], [8.576, 0.774, 6.553], [6.12, 1.372, 5.872], [6.996, 5.216, 7.834], [7.029, 0.372, 6.808], [2.233, 7.105, 11.004], [2.605, 8.134, 6.819], [6.599, 0.377, 8.432], [6.583, 7.89, 6.361], [-0.128, 5.3, 19.042], [7.923, 7.893, 21.877], [6.129, 4.39, 25.478], [1.21, -0.858, 23.672], [3.51, 2.347, 21.357], [2.321, 7.889, 23.954], [2.417, 0.647, 21.938], [8.987, 2.64, 23.474], [5.307, -0.675, 18.758], [3.668, 0.294, 17.807], [0.712, 7.12, 18.066], [1.118, 0.076, 20.375], [3.687, 0.892, 25.442], [1.051, 2.37, 18.187], [-0.265, -0.861, 25.059], [3.74, -0.857, 23.478], [8.936, 0.892, 25.433], [2.324, 0.892, 23.963], [7.571, 4.389, 23.95], [8.934, 4.395, 25.429], [6.131, 7.885, 25.478], [4.865, 0.584, 21.192], [0.878, 0.89, 25.486], [4.986, -0.864, 25.063], [3.738, 2.639, 23.479], [2.381, 1.557, 17.015], [9.988, 0.958, 21.232], [6.457, 2.637, 23.671], [6.843, 6.288, 20.978], [4.984, 6.137, 25.056], [-0.203, 3.509, 19.974], [4.985, 2.638, 25.064], [7.573, 0.889, 23.956], [7.53, -0.675, 19.776], [-0.074, 8.827, 20.948], [1.208, 2.64, 23.673], [8.708, 5.016, 17.869], [5.086, 7.598, 21.382], [8.985, 6.139, 23.467], [6.457, -0.862, 23.669], [2.224, 1.894, 19.829], [2.482, 7.91, 21.879], [6.337, 1.08, 19.771], [-0.268, 2.64, 25.062], [-0.308, 6.962, 21.666], [2.321, 4.392, 23.956], [0.877, 4.392, 25.48], [8.989, -0.856, 23.471], [5.244, 2.908, 20.577], [3.735, 6.137, 23.472], [6.13, 0.886, 25.482], [3.996, 9.31, 21.33], [6.828, 7.152, 19.172], [2.852, -0.797, 19.658], [8.653, -0.646, 21.341], [5.114, 5.316, 20.313], [4.85, 2.013, 18.392], [7.099, 0.815, 17.7], [5.641, 4.651, 17.629], [-0.268, 6.139, 25.054], [7.538, 1.019, 21.818], [1.204, 6.14, 23.662], [3.687, 7.888, 25.429], [7.571, 7.888, 23.948], [8.814, 2.752, 21.16], [0.372, 0.473, 18.617], [6.455, 6.139, 23.661], [0.879, 7.886, 25.478], [3.335, 6.146, 21.141], [8.936, 7.89, 25.424], [3.686, 4.392, 25.434], [2.877, 6.347, 16.494], [7.226, 0.788, 12.575], [3.306, 7.002, 19.212], [4.578, 6.621, 14.566], [9.516, 4.616, 15.164], [2.425, 7.445, 17.736], [3.107, 4.208, 18.794], [5.975, 2.297, 14.443], [7.716, 2.5, 19.622], [9.001, 6.174, 20.365], [9.123, 3.784, 16.589], [2.632, 9.109, 17.033], [8.231, 8.772, 17.344], [4.805, 3.906, 18.909], [9.423, 9.933, 11.126], [2.807, 4.286, 21.812], [6.589, 1.217, 16.056], [6.688, 8.585, 18.103], [2.581, 0.725, 13.956], [7.512, 2.979, 16.314], [4.949, 0.412, 16.197], [0.58, 4.24, 17.504], [7.651, 4.464, 21.812], [10.014, 2.147, 16.71], [0.211, 9.648, 13.482], [1.09, 6.034, 20.648], [10.221, -0.443, 16.163], [0.613, 2.758, 13.13], [2.392, 2.466, 13.496]]}, "run_times": ["melt and quench of 2 cells with the learned potential PET-MAD, 64 runs (172 atoms): 2,215 to 5,011 s each on 4 vCPUs (AMD EPYC, Intel Xeon).", "r²SCAN relaxation, 128 runs (172 atoms): 112 to 2,247 s each on 16 vCPUs (AMD EPYC, Intel Xeon).", "HSE06 single point, 4 runs (172 atoms): 556 to 752 s each on 16 vCPUs (AMD EPYC, Intel Xeon)."]}